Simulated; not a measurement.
{"step": "Ru(C6H6)(chd)* → Ru(cyclo[CH2CHCHCHCHCH])(C6H6)* + H*", "covered_by": "chd*, 2 in the cell, or 1.2 a nm²", "abbreviations": {"chd": "1,3-cyclohexadiene, C6H8", "C6H6": "benzene, C6H6"}, "face": "Ru(10-15)", "about": "Part of a network of reactions for the thermal atomic layer deposition of Ru on itself. The slab was cut from the crystal at rev-vdW-DF2's lattice (a = 2.711, c = 4.276 Å), and is 7.2 Å thick, with its lowest 50% of atoms held. It has narrow (0001) terraces, between steps of both close-packed sorts. In rev-vdW-DF2's tests of this slab with Cl, CO and an adatom, a finer k-mesh than the energies' moved an energy of adsorption by up to 0.01 eV (0.6%), a wider cell (where the site was the same) by 0.01 eV (0.6%), and more held layers by 0.13 eV (7.0%), where the percentages are of those energies' mean size.", "method": "Plane-wave PAW DFT in our DFT code. rev-vdW-DF2 made the structures and vibrations, from starts that learned potentials proposed, and r²SCAN+rVV10, optB88-vdW and RPBE are single points on those structures. optB88-vdW is close kin to rev-vdW-DF2, so their agreement shows little. RPBE has no dispersion, so it binds large fragments too weakly, to the slab and to each other. A star marks what is adsorbed. Energies are electronic, with no zero-point energy unless they say so. PET-MAD ran with D3 dispersion. The slab is Ru100, with its lowest 50 atoms held, in a cell of 1.69 nm² by 25 Å, with a dipole correction. Its k-mesh is 2×2 shifted for structures and 2×2 shifted for energies, which are extrapolated from a Gaussian smearing of 0.2 eV. Each energy had a search for lower electronic states. rev-vdW-DF2's also tested for a magnet, and the other methods have spin only where it found one. In a bond or a structure the slab's atoms are marked (s) and the layer's (l), and z is from the slab's highest atom under the layer alone. Atoms count as bonded within 1.22 times the sum of their covalent radii plus 0.1 Å, and hollows of different stacking aren't told apart. Wavenumbers are with the slab held still, so by the reduced mass the stretch of a bond to one of its atoms is too low, by up to about half where that atom is much the lighter. The layer is held still too, so the stretch of a heavy atom's bond to one of its light atoms can be several times too low. The layer's copies are spectators, and whatever the equation names is added to them. Every structure has that same count, which stay whole on the slab but are arranged anew, and its energy is taken against the layer alone, as its own search arranged it, which needn't be the lowest way. What is added can squeeze the spectators into the rest of a small cell, which can cost more than on a wide face at this coverage. Only a metal atom that is added, bare or in a complex, may bond to spectators, and not if one of its ligands is their like. Any other bond to one counts as another species, and so as another step. Whether such a layer would form, or last at a process's temperature, isn't tested here. Each reactant and product is at its lowest found, in a cell of its own with the whole layer. But Ru(C6H6)(chd)* was sought by landing the free molecule, so a lower form may lie behind a barrier. A path may pass through such a form, and the values still count from the given one.", "the_layer_alone_in_rev-vdW-DF2": {"copies_by_their_bonds": {"C to 1 Ru (×4)": 2}}, "search": "The learned potential PET-MAD began 18 scans and 40 guesses with the bonds half made, tried tops in 176 further arrangements of the spectators, and refined the lowest. DFT tried 2 of its lowest paths, and a lower one may exist. Moves between sites, of the spectators too, are taken to be faster than the step.", "known_errors": ["Against 15 barriers of small molecules on Ru, Rh, Ir and NiAl, derived from measurements (three are those of functionals that match molecular beams, one of them RPBE), the mean absolute error was 0.41 eV (46% of the mean size) in rev-vdW-DF2, 0.50 (55%) in r²SCAN+rVV10, 0.35 (39%) in optB88-vdW and 0.16 (18%) in RPBE. On average rev-vdW-DF2 put the 7 from the gas 0.56 eV (77%) too low, the 5 splittings on the surface 0.29 eV (31%) too low and the 3 recombinations 0.28 eV (22%) too high. In rev-vdW-DF2, 29 differences between them of over 0.2 eV (0.87 on average) were 58% off, and 86% had the right sign. So rev-vdW-DF2 missed our pass mark (0.2 eV and 25%, with differences under 50% off and 85% right in sign). RPBE met it. Trends between faces are barely tested. No measured case had a halogen, a precursor or a large ligand, or was on Mo or a silicide.", "In all 26 whole reactions that were checked against tabulated enthalpies (of metal halides, carbonyls and RuO₄), all four methods put the way from the gaseous precursor to the film too far uphill, by a mean 1.6 to 1.9 eV a molecule (47% to 57% of the mean size). Their spread doesn't show this error, and how it's shared among the steps is unknown.", "That check is of clean faces. Among spectators only two values were checked, water's binding among O on Ru and CO's barrier to burning among O on Rh (with 0.44 of a layer, against the measured 0.5), and the mean absolute error was 0.18 eV (20% of the mean size) in rev-vdW-DF2, 0.33 (37%) in r²SCAN+rVV10, 0.18 (21%) in optB88-vdW and 0.27 (30%) in RPBE. These are too few for a pass.", "A lower arrangement may exist. A fragment that is no step's reactant has seldom had such a start.", "Of 161 random states and tops on covered faces, a search twice as long from another seed found one lower by over 0.1 eV for 29 (18%), by 1.12 eV at most, and only a higher one for 25. It found one for 1 of the 2 that had none.", "In 14 random cases with no spin in the narrower cells, VASP's r²SCAN+rVV10 gave the saddles' heights over their two ends within 0.008 eV of this program's on average (1.0% of their mean size), and 0.04 eV at worst."], "outcome": "The top is a saddle that was converged on DFT's forces, with a negative curvature along its mode. DFT relaxations from its two sides gave the structures before and after it. Those could stop at 0.05 eV/Å, so either may be a shelf and no true minimum. It's the highest point of a path of several stages, not all of which DFT followed. The reactants are still whole on both sides of this saddle, so it only changes how they're bound. A further search went on from there towards the products, and its top lies 1.20 eV lower in rev-vdW-DF2.", "top_above_the_free_molecule_eV": {"covered": {"rev-vdW-DF2": -2.91, "r²SCAN+rVV10": -3.35, "optB88-vdW": -2.71, "RPBE": 0.37, "range": "3.72 eV, 159% of their mean size (0.64 eV without RPBE)", "signs": "differ, but only by RPBE's"}, "clean": {"rev-vdW-DF2": -3.66, "r²SCAN+rVV10": -4.27, "optB88-vdW": -3.34, "RPBE": -0.41}}, "rise_of_the_top_from_the_clean_face_eV": {"rev-vdW-DF2": 0.75, "r²SCAN+rVV10": 0.92, "optB88-vdW": 0.63, "RPBE": 0.78, "range": "0.29 eV, 38% of their mean size (0.29 eV without RPBE)", "signs": "agree"}, "entrance": "PET-MAD pressed the molecule through the layer onto the slab and lifted it off in several ways, and DFT relaxed only the highest point of the lowest one or two, with the height of its centre held and springs that keep its bonds from stretching far, which can raise it. A point whose layer then moved by over 0.8 Å is passed over, so the easiest way in may be lower. It lay 5.4 Å from the slab, and at -0.14 eV against the free molecule in rev-vdW-DF2. So no clear barrier over the gas was seen, but the potential may hide one further in. The layer moved by up to 0.4 Å in that relaxation, so a point further in may lie higher.", "in_rev-vdW-DF2": {"apart": {"H*": "H to 3 Ru"}, "along_the_path": {"before": {"eV_against_the_top_on_the_structures_mesh": -0.95, "parting_C8–H9_Å": 1.11, "bonded": "Ru to 5 Ru; C to 1 Ru (×9)"}, "top": {"eV_against_the_top_on_the_structures_mesh": 0.0, "parting_C8–H9_Å": 1.11, "bonded": "Ru to 5 Ru; C to 1 Ru (×9)"}, "after": {"eV_against_the_top_on_the_structures_mesh": -1.51, "parting_C8–H9_Å": 1.1, "bonded": "Ru to 5 Ru; C to 1 Ru (×8); C to 2 Ru; H to 1 Ru"}}, "at_the_top": {"bonds_to_the_slab_Å": {"Ru1–Ru(s)": [2.56, 2.63, 2.66, 2.66, 2.96], "C2–Ru(s)": [2.45], "C4–Ru(s)": [2.12], "C6–Ru(s)": [2.38], "C16–Ru(s)": [2.14], "C18–Ru(s)": [2.23], "C20–Ru(s)": [2.29], "C22–Ru(s)": [2.17], "C24–Ru(s)": [2.3], "C26–Ru(s)": [2.25]}, "own_bonds_Å": {"Ru1–C2": 2.29, "C2–C4": 1.48, "Ru1–C6": 2.47, "C4–C6": 1.47, "C6–C8": 1.53, "C8–C11": 1.54, "Ru1–C14": 2.22, "C2–C14": 1.43, "C11–C14": 1.51, "C16–C18": 1.43, "C18–C20": 1.45, "C20–C22": 1.43, "C22–C24": 1.43, "Ru1–C26": 2.4, "C16–C26": 1.48, "C24–C26": 1.47, "Ru1–H27": 1.86, "C26–H27": 1.15}, "bader_charge_e": -0.67, "bader_charges_e": {"Ru1": 0.28, "C2": -0.16, "C4": -0.12, "C6": -0.18, "C8": 0.06, "C11": 0.05, "C14": -0.11, "C16": -0.12, "C18": -0.1, "C20": -0.09, "C22": -0.11, "C24": -0.11, "C26": -0.19}, "work_function_eV": {"the_layer_alone": 4.21, "with_it": 3.69}, "wavenumbers_cm-1": "203i 73 83 94 105 123 137 149 160 170 186 222 282 287 299 345 392 408 488 490 512 546 559 561 601 717 721 745 760 765 788 805 829 833 853 856 860 876 884 930 938 950 971 993 1002 1020 1060 1087 1098 1116 1132 1174 1205 1228 1243 1266 1291 1291 1300 1330 1358 1365 1380 1405 1424 1437 1439 2351 2716 2830 2869 2892 2939 2965 2987 3010 3011 3044 3067 3080 3099", "to_the_nearest_spectators_Å": ["H19–H(l) 1.96", "H10–H(l) 2.05"], "structure_Å": "Ru1 0.00 0.00 0.97; C2 1.56 1.11 2.24; H3 1.91 2.15 2.04; C4 2.52 -0.01 2.14; H5 3.56 0.10 2.48; C6 1.74 -1.25 2.20; H7 2.30 -2.18 1.95; C8 0.80 -1.52 3.37; H9 1.35 -2.11 4.13; H10 -0.05 -2.15 3.06; C11 0.30 -0.20 3.99; H12 0.95 0.08 4.85; H13 -0.72 -0.31 4.39; C14 0.35 0.91 2.96; H15 -0.27 1.80 3.15; C16 -2.79 -1.41 1.84; H17 -2.08 -2.09 2.31; C18 -4.19 -1.69 1.92; H19 -4.52 -2.65 2.31; C20 -5.15 -0.59 1.89; H21 -6.20 -0.80 2.07; C22 -4.68 0.75 2.02; H23 -5.34 1.55 2.37; C24 -3.34 1.03 1.64; H25 -2.97 2.06 1.71; C26 -2.34 -0.05 1.50; H27 -1.43 0.25 2.14; Ru(s) 0.52 0.08 -1.64; Ru(s) -0.77 -2.20 -0.85; Ru(s) -2.04 0.20 -0.72; Ru(s) 2.43 -0.44 0.06; Ru(s) 1.20 2.05 0.01; Ru(s) -3.38 -2.03 -0.12; Ru(s) -4.68 0.40 -0.12; H(l) -6.40 -3.05 2.70; H(l) -0.58 -3.96 2.25"}}, "notes": ["In rev-vdW-DF2 the minimum just before the top lies 0.59 eV below the lowest state that the reactant's own search found, so no energy or rate is taken from that state.", "On the clean face, the reactants are still whole on both sides of the saddle, so it only changes how they're bound."], "run_times": ["a search for a fragment's layers with the learned potential PET-MAD (198 atoms): 7,000 s on 16 vCPUs (AMD EPYC).", "anneals by molecular dynamics, and relaxations with a learned potential, and not DFT (128 atoms): 88 s on one shared H100.", "relaxations with a learned potential, and not DFT (128 atoms): 2 s on one shared H100.", "rev-vdW-DF2 relaxation of a slab in our DFT code, 4 runs (128 atoms): 254 to 761 s each on 16 vCPUs (AMD EPYC).", "rev-vdW-DF2 single point on a slab in our DFT code, with a search for lower electronic states, 3 runs (128 to 155 atoms): 129 to 851 s each on 16 vCPUs (AMD EPYC, Intel Xeon).", "a search for a fragment's poses with the learned potential PET-MAD (127 atoms): 1,795 s on 16 vCPUs (AMD EPYC).", "a search for a step's saddles with the learned potential PET-MAD, 3 runs (127 to 155 atoms): 2,186 to 4,504 s each on 16 vCPUs (AMD EPYC).", "a search for a fragment's poses among spectators with the learned potential PET-MAD (155 atoms): 2,816 s on 16 vCPUs (AMD EPYC).", "rev-vdW-DF2 search for a saddle and its ends in our DFT code, with the learned potential PET-MAD choosing the steps, 2 runs (155 atoms): 2,141 to 2,738 s each on 16 vCPUs (AMD EPYC).", "r²SCAN+rVV10 single point on a slab in our DFT code, with a search for lower electronic states, 2 runs (128 to 155 atoms): 284 to 314 s each on 16 vCPUs (AMD EPYC).", "optB88-vdW single point on a slab in our DFT code, with a search for lower electronic states, 2 runs (128 to 155 atoms): 104 to 205 s each on 16 vCPUs (AMD EPYC, Intel Xeon).", "RPBE single point on a slab in our DFT code, with a search for lower electronic states, 2 runs (128 to 155 atoms): 68 to 88 s each on 16 vCPUs (AMD EPYC, Intel Xeon).", "rev-vdW-DF2 force constants of an adsorbate by finite differences in our DFT code, 5 runs (155 atoms): 1,051 to 1,688 s each on 16 vCPUs (AMD EPYC, Intel Xeon)."]}